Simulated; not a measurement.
{"material": "C2/c Ta₂O₅(100) on P6₃/mmc Ru(0001)", "what": "A dielectric film's permittivity, and the inverse capacitance of its ideal interface, calculated in r²SCAN+rVV10", "check_against_measurements": "The interface capacitance from this method failed its check against measurements, so it is only an ideal, abrupt interface's and shouldn't be taken for a real device's. On six measured capacitors it did worse than guessing, being about 60 m²/F too low for two of amorphous Al₂O₃, for which sapphire stood in, and from 7 too low to 9 too high for the others. The permittivities were far better than guessing, but also missed the bars that were set beforehand: the static one through a few crystals with soft modes, and the electronic one narrowly.", "cell": {"method": "Both lattices are from r²SCAN+rVV10 in VASP, and the electrode is strained to fit the film. This is the pair's smallest fit, whose faces needn't be those that would grow. The learned potential PET-MAD, with D3's dispersion, relaxed 32 placings and chose the endings and how the two lie. r²SCAN+rVV10 in our DFT code then relaxed the stack to 0.01 eV/Å, within any symmetry that it nearly had, and with the electrode's last 3 Å held where that potential left it. The DFT runs have no spin. It wasn't searched for unstable modes, and nothing tests whether the two would react.", "film": {"bulk_lattice_lengths_A": [12.798, 4.838, 5.511], "atoms": 56, "thickness_between_outer_atoms_A": 23.6, "plane_at_the_interface_before_relaxing": "2 O"}, "electrode": {"bulk_lattice_lengths_A": [2.699, 2.699, 4.267], "atoms": 24, "thickness_between_outer_atoms_A": 10.4, "plane_at_the_interface_before_relaxing": "4 Ru", "strain_in_the_plane": "+3.5% and +2.1%"}, "shortest_distance_across": "2.06 Å, from the electrode's Ru to the film's O"}, "warnings": ["This is the B form of Ta₂O₅, which is made under pressure, and not the form of usual films."], "definitions": "The permittivity is along the film's normal. For a film of thickness t, 1/C per area is t/(ε ε₀) plus this one interface's inverse capacitance, and a capacitor's other interface adds its own. t counts from where the film would begin if all its atoms had the density of its middle, and each Å by which that plane is moved into the film adds 11.29/ε m²/F. A negative value only means that the film acts thinner than t. The added oxide thickness is the same quantity in Å of SiO₂. The electrode's imperfect screening is included. A small part of that, the Fermi level's rise within its bands, was worked out from its levels outside the program. Here t counts from 1.28 Å above the electrode's highest atom. Our DFT code's own output counts t from the input's dielectric_boundary, midway between the two sides, and lacks that small part, so it prints another value.", "with_relaxed_ions": {"method": "r²SCAN+rVV10, on 6×5 k-points with 0.15 eV of Gaussian smearing. A charged sheet over the film draws in 3×10¹² electrons per cm², and the values come from a straight line through the potential's change in the film. The ions relax in its field, at 0 K, with the film free along its normal and in shear but clamped in its plane. Constant forces cancel those that the first relaxation left.", "program": "Our DFT code (PAW, 500 eV)", "known_error": "The permittivity was a median of 4% from measurements at room temperature, on 39 crystals, but four of the five measured above 30 came out 18 to 110% too high. The inverse capacitance failed its check, and in trials on about 40 stacks a thicker film, a tighter relaxation or an electrode's finer k-mesh moved it by up to 0.8 m²/F, but for one that then fell into another structure.", "warnings": ["Some of these results are doubtful; see the notes after them."], "errors_from_the_lines_bend_and_any_leak_alone": {"permittivity": 3.0, "inverse_capacitance_m2_per_F": 0.6}, "static_permittivity": 28.3, "inverse_interface_capacitance_m2_per_F": -0.9, "added_oxide_thickness_A": -0.3, "notes_on_the_results": {"warnings": ["The gate stack's results may be inaccurate because the permittivity varies by 11.2% near the middle of the film. Use a thicker film of one material."]}}, "with_frozen_ions": {"method": "r²SCAN+rVV10, on 6×5 k-points with 0.15 eV of Gaussian smearing. A charged sheet over the film draws in 3×10¹² electrons per cm², and the values come from a straight line through the potential's change in the film. The ions are frozen.", "program": "Our DFT code (PAW, 500 eV)", "known_error": "The permittivity was 5% too high on average, against 36 measured crystals. This inverse capacitance wasn't compared with measurements. A k-mesh twice as fine moved it by up to 0.3 m²/F on ten electrodes. VASP repeated it within 0.5 on five of the six stacks that had a value in both codes.", "errors_from_the_lines_bend_and_any_leak_alone": {"permittivity": 0.03, "inverse_capacitance_m2_per_F": 0.2}, "electronic_permittivity": 5.12, "inverse_interface_capacitance_m2_per_F": -1.8, "added_oxide_thickness_A": -0.6}, "bulk_crystal": {"method": "The dielectric response of the film's bulk crystal in r²SCAN+rVV10, along the film's normal, at 0 K and in a fixed cell", "program": "our DFT code", "known_error": "Against measurements, the electronic value was 5% too high on average (41 crystals). The static one was a median of 5% off (43), but up to 60% too high where a mode is soft, and over three times too high in rutile.", "pressure_at_this_lattice_GPa": 0.1, "static_permittivity": 28.0, "electronic_permittivity": 5.12}, "structure": {"about": "As relaxed above. The first 56 atoms are the film's.", "cell_in_the_plane_A": [[4.838, 0.0], [0.0, 5.511]], "symbols": "O O Ta Ta O O O O O O Ta Ta O O O O Ta Ta O O O O O O Ta Ta O O O O Ta Ta O O O O O O Ta Ta O O O O Ta Ta O O O O O O Ta Ta O O Ru Ru Ru Ru Ru Ru Ru Ru Ru Ru Ru Ru Ru Ru Ru Ru Ru Ru Ru Ru Ru Ru Ru Ru", "positions_A": "2.55 3.38 41.97; 2.25 0.62 41.97; 3.48 1.87 41.16; 1.33 4.62 41.16; 4.68 0.36 41.12; 0.12 3.11 41.12; 1.92 4.71 39.37; 2.88 1.96 39.37; 0.26 1.07 38.03; 4.54 3.83 38.03; 1.21 5.05 37.64; 3.60 2.30 37.64; 2.05 3.26 36.83; 2.75 0.50 36.83; 0.33 4.95 35.72; 4.47 2.20 35.72; 1.17 3.15 34.90; 3.63 0.39 34.90; 2.12 1.62 34.52; 2.68 4.38 34.52; 4.35 0.76 33.17; 0.45 3.51 33.17; 2.68 2.65 31.82; 2.13 -0.11 31.82; 3.64 1.12 31.44; 1.17 3.88 31.44; 4.47 4.83 30.63; 0.34 2.08 30.63; 2.76 1.01 29.52; 2.05 3.77 29.52; 3.59 4.72 28.71; 1.22 1.97 28.70; 4.55 3.19 28.32; 0.26 0.44 28.32; 1.93 2.32 26.97; 2.88 5.08 26.97; 0.28 4.22 25.64; 4.56 1.45 25.60; 1.24 2.70 25.23; 3.62 -0.09 25.25; 2.06 0.88 24.44; 2.76 3.64 24.42; 0.35 2.59 23.30; 4.48 -0.20 23.31; 1.22 0.77 22.58; 3.67 3.54 22.42; 2.13 4.75 22.11; 2.71 1.99 22.11; 4.25 3.90 20.68; 0.46 1.10 20.84; 2.72 0.43 18.62; 2.12 3.02 19.44; 3.56 4.17 18.80; 1.14 1.44 19.14; 4.60 2.46 18.33; 0.33 5.19 18.43; 3.43 2.21 6.00; 2.61 3.58 8.02; 3.42 2.21 10.12; 2.61 3.58 12.23; 3.41 2.20 14.32; 2.63 3.58 16.30; 3.43 4.96 6.00; 2.61 0.83 8.02; 3.42 4.96 10.12; 2.61 0.83 12.23; 3.41 4.96 14.33; 2.63 0.81 16.39; 1.01 3.58 6.00; 0.19 4.96 8.02; 1.00 3.59 10.12; 0.19 4.99 12.24; 1.00 3.61 14.30; 0.22 5.00 16.35; 1.01 0.83 6.00; 0.19 2.21 8.02; 1.00 0.83 10.11; 0.19 2.20 12.23; 1.02 0.85 14.35; 0.16 2.28 16.32"}, "run_times": ["structure search with the learned potential PET-MAD and D3 (80 atoms): 160 s on 16 vCPUs (AMD EPYC).", "r²SCAN+rVV10 relaxation of the stack in our DFT code (80 atoms): 1,839 s on 16 vCPUs (AMD EPYC).", "r²SCAN+rVV10 gating of the stack with frozen ions in our DFT code (80 atoms): 587 s on 16 vCPUs (AMD EPYC).", "r²SCAN+rVV10 gating of the stack with relaxed ions in our DFT code (80 atoms): 3,357 s on 32 vCPUs (AMD EPYC).", "r²SCAN+rVV10 dielectric response of the bulk crystal in our DFT code (14 atoms): 169 s on 16 vCPUs (AMD EPYC)."]}